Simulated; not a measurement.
{"formula": "BaSr4Ir", "space_group": "C2/c", "property": "Bader charges", "method": {"name": "r²SCAN, with Bader's analysis of the density", "program": "our DFT code", "known_error": "In our tests on over 100 crystals, our DFT code's and VASP's mean charges of an element differed by 0.01 e in the median, and by about 0.3 e at most, in perchlorates, where our DFT code's match a calculation with all the electrons."}, "notes": ["Sites are numbered by element in the order of the structure's list, and are given only where an element's atoms differ by 0.05 e or more.", "A Bader charge is not an oxidation state: in a salt it's usually smaller, and in an alloy it also counts how the atoms share the space.", "Our own script averages the atoms' charges, and gives any maximum of the density on a bond between two like atoms of a non-metal or metalloid to those atoms.", "The values leave out spin–orbit coupling.", "The remaining notes are on the crystal's structure and ground state.", "r²SCAN can give a metal moments that are too large, or that the real one lacks, and can choose the wrong order."], "caution": "Some of these results are doubtful; see the notes after them.", "values": {"mean_charges_e": null}, "structure": {"cell": {"a": 20.944, "b": 7.738, "c": 7.929, "beta": 110.96}, "sites": [["Ba", "4e", 0, 0.1455, 0.25], ["Sr", "8f", 0.111, 0.3683, 0.9012], ["Sr", "8f", 0.2113, 0.0685, 0.6513], ["Ir", "4c", 0.25, 0.25, 0]], "relaxed_in": "r²SCAN", "starting_structure": "a calculated one from the Alexandria database"}, "ground_state": {"method": "r²SCAN", "program": "our DFT code", "energy_above_hull_meV_per_atom": 54, "magnetic_order": "ferromagnetic", "kind_of_order_is_decided_in_this_method": false}, "notes_on_the_results": {"notes": ["A run for this analysis departs from the ground state's: a moment differs by 0.46 μB. So one of the two isn't converged, or they are in different states. For that reason its figures, which follow, don't count as the crystal's values.", "Bader charges, in e, as each element's mean: Ba +0.32, Sr +0.66 and Ir −2.97.", "Where an element's atoms differ, their charges by site are: Sr1 +0.35 and Sr2 +0.98.", "The atoms' regions have mean volumes, in Å³, of: Ba 62.7, Sr 43.1 and Ir 64.8.", "The remaining notes are on the crystal's structure and ground state.", "The crystal's relaxation moved far from the starting structure."]}, "run_times": {"this_property": ["Our DFT code, r²SCAN single point with Bader charges, 2 runs (12 atoms, 147 k-points, spin-polarised): 4.5 to 5.1 min each on 16 vCPUs (AMD EPYC)."]}}